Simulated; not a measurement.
{"material": "amorphous SiO₂/largely crystalline HfO₂ with an oxide layer of 75% La and 25% Ba", "family": "dipole layers between amorphous silica and largely crystalline hafnia", "design": {"dopant": "La", "codopant": "Ba", "share": 25}, "added_cations_1e14_per_cm2": {"Ba": 1.81, "La": 5.44}, "method": "Learned potentials made this structure. NEP89 quenched the two films, and PET-MAD relaxed them, and then, with every mass set to 25 u, melted the middle of the stack at 5000 K, held it at 3200 K for 4.5 ps, cooled it to 1400 K in 9 ps and then to 100 K, and relaxed it. r²SCAN at 500 eV (PAW, Γ point, dipole correction) then relaxed it for up to 12 steps, towards 0.12 eV/Å. Atoms tagged 0 stayed where the potentials put them, and those tagged 2 moved as one body. The undoped stacks' and crystalline oxides' values were calculated beforehand in the DFT code, with the same PAW files. A threshold shift is the vacuum step of a blank, which is the same stack with a layer of HfO₂, less this stack's.", "check_against_measurements": "This method missed its check: for six elements, differences between mean shifts were 0.32 V off, where 0.25 was allowed and predicting no change gives 0.44. That supports a large change's direction, and not its size. The other quantities are unchecked. No measured shift was compared for Ba.", "limits": "There is no silicon channel, gate metal or fixed charge, and the layer was put at the interface by hand. The potentials have no explicit long-range electrostatics. PET-MAD's energies favour large dipoles more than r²SCAN's do, so it probably exaggerates differences between layers. The slab's free faces can set its gap. The melt's height is fixed by an assumed volume for each oxide, which the added thickness mostly repeats.", "note": "This is one small glass. Its step scatters from glass to glass by 0.6 to 1.2 V, depending on the layer, so only the mean of many is a prediction. A state's shares are as the DFT code divides it among the atoms, and another division would give other shares.", "zero_of_the_shifts": "The blank only adds HfO₂ to HfO₂, which should shift nothing, yet its vacuum step lies 0.26 ± 0.05 V from that of the stack with no layer, for an unknown cause. So the zero of these shifts is unsure by about that much, and those from the blank were mostly more negative than the measured ones.", "threshold_shift_of_all_cells_V": {"mean": -0.888, "standard_error": 0.074, "cells": 128, "mean_from_the_stack_with_no_layer": -0.624}, "r2SCAN": {"vacuum_step_hafnia_less_silica_eV": -1.155, "slab_gap_eV": 4.004, "highest_filled_state_shares": {"O": 0.92, "Si": 0.0, "Hf": 0.01, "La": 0.05, "Ba": 0.01}, "lowest_empty_state_shares": {"O": 0.4, "Si": 0.0, "Hf": 0.59, "La": 0.01, "Ba": 0.0}, "threshold_shift_V": -0.49, "largest_force_left_eV_per_angstrom": 1.175, "dopants": {"Ba": {"effective_coordination_number": 5.56, "oxygen_bond_angstrom": 2.805, "share_of_its_oxygens_on_Si": 0.85, "share_of_its_oxygens_on_Hf": 0.23}, "La": {"effective_coordination_number": 5.18, "oxygen_bond_angstrom": 2.406, "share_of_its_oxygens_on_Si": 0.29, "share_of_its_oxygens_on_Hf": 0.67}}, "Si_O_Si_bridges": 44, "oxygens_on_one_Si": 8, "O_O_bonds": 0}, "structure_from_the_learned_potentials": {"cell_angstrom": [10.5, 10.5, 30.0], "elements": "O O O O O O Si Si Si O O O Si O Si Si Si Si O O O O O Si O O O Si O O Si O O O Si O O O Si O O Si O O O O O Si Si O Si O O O O O Si O O Si O Si O Si Si Si O O Si O O O O Hf Hf O Hf Hf O O Hf O O O Hf O O O O O O O Hf O Hf O O O O O Hf Hf O O O Hf Hf Hf O Hf O Hf O O O Hf O Hf O O O O O Hf O O O O O Hf O O Hf O Hf O O O Hf O O Hf Hf O La O La La Ba O O O O O La O La Ba O La O O O", "tags": "1100110000001101000110000111010110110110110000010000101110000101010101111222211212222121212221212122212221121111211212122121111222121111111122121111111111111111111", "positions_angstrom": [[3.059, 5.846, 10.993], [6.664, 6.258, 13.872], [2.245, 6.961, 6.227], [9.739, 0.756, 5.44], [1.956, 4.724, 13.205], [6.871, 10.056, 10.541], [4.377, 3.445, 7.008], [8.325, 4.834, 6.789], [2.793, 5.748, 7.155], [3.972, 4.904, 6.376], [1.731, 2.239, 9.078], [9.006, 8.667, 5.768], [4.097, 9.252, 11.664], [4.475, 7.967, 10.679], [6.05, 4.673, 9.016], [7.649, 0.404, 11.755], [5.438, 9.182, 6.844], [8.047, 7.608, 6.565], [8.058, 1.578, 7.211], [1.022, 1.415, 11.416], [0.939, 6.863, 12.204], [2.16, 9.079, 7.978], [0.265, 2.458, 7.017], [9.608, 6.411, 8.8], [4.755, 3.789, 8.568], [7.102, 3.788, 9.884], [2.905, 2.438, 14.358], [0.142, 0.047, 11.292], [3.973, 8.956, 6.169], [8.819, 3.604, 12.101], [6.451, 1.424, 7.089], [6.891, 1.867, 11.755], [3.09, 2.929, 11.687], [10.213, 9.863, 7.647], [1.675, 5.467, 11.748], [1.045, 4.213, 10.855], [1.187, 9.284, 5.57], [5.528, 5.982, 9.776], [6.099, 4.748, 13.693], [9.506, 5.06, 7.901], [9.234, 6.26, 10.33], [3.144, 3.556, 13.236], [5.422, 9.258, 8.488], [1.712, 4.614, 7.627], [3.032, 2.526, 6.895], [6.487, 8.022, 6.438], [5.645, 2.652, 6.377], [4.012, 6.612, 9.94], [9.346, 2.083, 6.351], [3.34, 6.514, 8.468], [2.411, 8.58, 6.442], [6.914, 4.845, 7.635], [4.949, 9.358, 12.988], [8.411, 7.38, 8.174], [0.584, 9.62, 10.05], [9.133, 0.555, 11.12], [1.742, 2.697, 10.705], [0.404, 7.352, 8.571], [8.251, 6.157, 5.852], [1.647, 2.975, 7.649], [6.047, 0.08, 6.285], [1.339, 8.367, 12.875], [5.942, 1.275, 8.622], [7.378, 3.41, 11.434], [10.173, 9.781, 6.026], [5.612, 10.468, 9.56], [8.738, 3.546, 5.867], [4.337, 0.012, 10.584], [0.667, 8.96, 8.591], [6.333, 4.461, 12.101], [0.187, 9.546, 12.609], [7.033, 3.745, 14.571], [6.851, 1.321, 19.348], [2.007, 4.398, 23.027], [9.004, 4.392, 23.034], [0.256, 0.257, 22.736], [0.261, 6.982, 24.129], [7.392, 3.013, 20.332], [5.663, 6.85, 20.125], [7.258, 5.507, 22.749], [5.407, 0.298, 18.185], [7.258, 0.258, 22.743], [5.51, 5.838, 24.56], [0.24, 2.978, 22.545], [3.757, 1.729, 24.128], [9.195, 1.254, 17.601], [2.006, 0.589, 24.546], [3.5, 3.977, 18.785], [5.504, 3.026, 24.513], [1.946, 6.91, 20.578], [2.016, 8.282, 24.492], [3.774, 8.231, 22.54], [0.252, 1.73, 24.128], [2.17, 5.212, 16.902], [3.765, 6.984, 24.128], [5.458, 9.297, 20.922], [9.011, 8.279, 24.506], [0.675, 7.023, 18.392], [2.011, 5.842, 24.552], [1.999, 3.028, 24.495], [5.511, 9.643, 23.024], [0.286, 8.115, 20.293], [9.007, 0.584, 24.553], [3.76, 0.258, 22.734], [5.515, 8.28, 24.503], [8.704, 0.166, 19.246], [7.149, 8.146, 20.406], [5.51, 4.393, 23.036], [7.247, 6.845, 17.46], [3.627, 2.886, 20.422], [1.956, 4.225, 20.861], [9.223, 6.961, 17.596], [5.502, 0.583, 24.551], [8.961, 9.426, 20.931], [9.007, 4.218, 20.947], [7.255, 1.73, 24.135], [8.96, 7.215, 19.686], [9.006, 9.643, 23.026], [1.693, 1.732, 20.253], [9.014, 5.836, 24.557], [3.765, 2.979, 22.547], [5.751, 9.897, 16.422], [3.762, 5.506, 22.744], [2.154, 0.13, 19.124], [3.98, 1.206, 19.469], [1.714, 0.745, 17.211], [9.153, 1.738, 20.411], [8.998, 3.027, 24.511], [7.253, 2.976, 22.55], [2.009, 9.647, 23.02], [7.188, 9.391, 18.82], [0.257, 5.504, 22.743], [3.834, 8.018, 20.301], [0.362, 3.83, 18.618], [0.18, 3.051, 20.516], [7.707, 3.841, 18.499], [3.564, 6.701, 18.682], [4.822, 1.818, 16.994], [1.991, 5.487, 18.998], [2.079, 9.409, 20.811], [0.255, 8.229, 22.543], [7.263, 6.983, 24.135], [9.345, 3.386, 17.384], [7.264, 8.228, 22.545], [9.327, 4.3, 14.13], [4.851, 6.734, 16.203], [6.611, 8.038, 15.513], [2.758, 7.314, 16.349], [5.545, 1.087, 14.378], [7.634, 10.223, 13.188], [2.535, 8.998, 11.986], [0.181, 9.741, 18.984], [9.279, 8.558, 16.441], [3.741, 9.346, 18.652], [10.361, 0.103, 15.982], [1.571, 8.246, 14.455], [5.576, 5.495, 18.139], [7.323, 7.398, 11.364], [4.489, 4.35, 13.778], [2.802, 2.854, 16.673], [9.38, 5.233, 16.51], [5.517, 3.763, 20.749], [9.989, 2.683, 15.567]]}, "structure_after_r2SCAN": {"cell_angstrom": [10.5, 10.5, 30.0], "elements": "O O O O O O Si Si Si O O O Si O Si Si Si Si O O O O O Si O O O Si O O Si O O O Si O O O Si O O Si O O O O O Si Si O Si O O O O O Si O O Si O Si O Si Si Si O O Si O O O O Hf Hf O Hf Hf O O Hf O O O Hf O O O O O O O Hf O Hf O O O O O Hf Hf O O O Hf Hf Hf O Hf O Hf O O O Hf O Hf O O O O O Hf O O O O O Hf O O Hf O Hf O O O Hf O O Hf Hf O La O La La Ba O O O O O La O La Ba O La O O O", "tags": "1100110000001101000110000111010110110110110000010000101110000101010101111222211212222121212221212122212221121111211212122121111222121111111122121111111111111111111", "positions_angstrom": [[3.138, 5.684, 10.923], [6.367, 5.876, 14.014], [2.245, 6.961, 6.227], [9.739, 0.756, 5.44], [1.81, 4.825, 13.004], [6.84, 9.939, 10.51], [4.377, 3.445, 7.008], [8.325, 4.834, 6.789], [2.793, 5.748, 7.155], [3.972, 4.904, 6.376], [1.731, 2.239, 9.078], [9.006, 8.667, 5.768], [4.045, 9.186, 11.662], [4.264, 7.956, 10.619], [6.05, 4.673, 9.016], [7.658, 0.368, 11.612], [5.438, 9.182, 6.844], [8.047, 7.608, 6.565], [8.058, 1.578, 7.211], [0.888, 1.536, 11.38], [0.988, 6.982, 11.741], [2.16, 9.079, 7.978], [0.265, 2.458, 7.017], [9.608, 6.411, 8.8], [4.755, 3.789, 8.568], [7.083, 3.831, 9.928], [2.384, 2.407, 13.996], [0.069, 0.169, 11.124], [3.973, 8.956, 6.169], [8.722, 3.679, 12.152], [6.451, 1.424, 7.089], [6.868, 1.783, 11.653], [3.006, 2.986, 11.545], [10.213, 9.863, 7.647], [1.638, 5.514, 11.501], [0.96, 4.27, 10.66], [1.187, 9.284, 5.57], [5.562, 6.012, 9.77], [5.895, 4.368, 13.772], [9.506, 5.06, 7.901], [9.208, 6.298, 10.328], [2.913, 3.576, 13.086], [5.422, 9.258, 8.488], [1.712, 4.614, 7.627], [3.032, 2.526, 6.895], [6.487, 8.022, 6.438], [5.645, 2.652, 6.377], [4.019, 6.555, 9.91], [9.346, 2.083, 6.351], [3.34, 6.514, 8.468], [2.411, 8.58, 6.442], [6.914, 4.845, 7.635], [5.059, 9.046, 12.89], [8.411, 7.38, 8.174], [0.696, 9.696, 10.007], [9.064, 0.606, 10.839], [1.656, 2.755, 10.629], [0.404, 7.352, 8.571], [8.251, 6.157, 5.852], [1.647, 2.975, 7.649], [6.047, 0.08, 6.285], [1.095, 8.392, 12.635], [5.942, 1.275, 8.622], [7.326, 3.351, 11.463], [10.173, 9.781, 6.026], [5.592, 10.458, 9.564], [8.738, 3.546, 5.867], [4.341, -0.013, 10.645], [0.667, 8.96, 8.591], [6.148, 4.194, 12.174], [0.04, 9.647, 12.401], [6.592, 3.202, 14.704], [5.532, 0.724, 18.688], [0.634, 3.885, 22.144], [7.631, 3.879, 22.15], [-1.118, -0.256, 21.853], [-1.113, 6.468, 23.246], [6.049, 2.492, 19.466], [4.335, 6.296, 19.472], [5.885, 4.994, 21.866], [4.02, -0.299, 17.638], [5.885, -0.255, 21.86], [4.136, 5.325, 23.677], [-1.134, 2.465, 21.662], [2.383, 1.216, 23.245], [7.656, 0.755, 16.487], [0.632, 0.076, 23.663], [2.087, 3.451, 17.906], [4.131, 2.513, 23.63], [0.586, 6.371, 19.779], [0.642, 7.768, 23.609], [2.401, 7.718, 21.657], [-1.122, 1.217, 23.245], [0.766, 4.869, 15.981], [2.392, 6.47, 23.245], [4.151, 8.81, 19.956], [7.638, 7.766, 23.623], [-0.505, 6.745, 17.565], [0.638, 5.329, 23.669], [0.625, 2.515, 23.612], [4.137, 9.13, 22.141], [-0.996, 7.651, 19.508], [7.634, 0.07, 23.67], [2.386, -0.255, 21.851], [4.142, 7.767, 23.62], [7.368, -0.297, 18.296], [5.868, 7.587, 19.406], [4.137, 3.88, 22.153], [6.092, 6.289, 17.2], [2.244, 2.39, 19.565], [0.606, 3.735, 19.994], [8.062, 6.469, 16.878], [4.128, 0.07, 23.668], [7.498, 8.991, 20.017], [7.618, 3.73, 20.086], [5.881, 1.216, 23.252], [7.792, 6.683, 19.003], [7.633, 9.13, 22.143], [0.299, 1.31, 19.217], [7.64, 5.323, 23.674], [2.391, 2.466, 21.664], [3.886, 9.287, 15.813], [2.389, 4.992, 21.86], [0.756, -0.411, 18.355], [2.581, 0.617, 18.778], [0.584, 0.01, 16.387], [7.869, 1.28, 19.398], [7.624, 2.514, 23.628], [5.879, 2.463, 21.667], [0.635, 9.134, 22.137], [5.845, 8.91, 17.798], [-1.117, 4.991, 21.86], [2.538, 7.394, 19.557], [-1.063, 3.426, 17.767], [-1.202, 2.638, 19.6], [6.368, 3.294, 17.639], [2.308, 6.041, 17.996], [3.764, 1.354, 16.523], [0.586, 4.99, 18.101], [0.682, 8.914, 20.028], [-1.119, 7.716, 21.66], [5.889, 6.47, 23.252], [7.91, 2.885, 16.304], [5.891, 7.715, 21.662], [9.855, 4.304, 14.053], [3.827, 6.229, 15.668], [5.487, 7.753, 15.243], [1.897, 7.218, 15.963], [4.86, 0.956, 14.324], [7.791, 10.131, 13.018], [2.522, 9.102, 12.253], [-1.185, 9.316, 18.163], [7.894, 8.067, 15.685], [2.302, 8.694, 17.954], [9.203, -0.529, 15.048], [0.721, 8.032, 14.127], [4.336, 4.83, 17.474], [7.271, 7.226, 11.597], [4.25, 4.099, 13.775], [1.46, 2.157, 16.12], [8.429, 4.858, 15.779], [4.145, 3.261, 19.817], [9.557, 2.321, 15.082]]}, "run_times": ["melt and quench of 2 cells with the learned potential PET-MAD, 64 runs (163 atoms): 2,052 to 6,384 s each on 4 vCPUs (AMD EPYC, Intel Xeon).", "r²SCAN relaxation, 128 runs (163 atoms): 150 to 1,364 s each on 16 vCPUs (AMD EPYC, Intel Xeon).", "HSE06 single point, 4 runs (163 atoms): 572 to 714 s each on 16 vCPUs (AMD EPYC)."]}